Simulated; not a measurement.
{"formula": "CaAl3(BO3)4", "space_group": "R32", "property": "Bader charges", "method": {"name": "r²SCAN, with Bader's analysis of the density", "program": "our DFT code", "known_error": "In our tests on over 100 crystals, our DFT code's and VASP's mean charges of an element differed by 0.01 e in the median, and by about 0.3 e at most, in perchlorates, where our DFT code's match a calculation with all the electrons."}, "notes": ["Sites are numbered by element in the order of the structure's list, and are given only where an element's atoms differ by 0.05 e or more.", "A Bader charge is not an oxidation state: in a salt it's usually smaller, and in an alloy it also counts how the atoms share the space.", "Our own script averages the atoms' charges, and gives any maximum of the density on a bond between two like atoms of a non-metal or metalloid to those atoms.", "The remaining notes are on the crystal's structure and ground state.", "By the formula's charges, its anions' p bands have holes, which r²SCAN tends to spread too far. A real crystal would probably trap those, on single anions or between two, and so have a wider gap.", "r²SCAN can choose the wrong magnetic order, or give one to a crystal that really has none."], "caution": "The crystal's structure or ground state is in some doubt; see the notes after the results.", "values": {"mean_charges_e": {"Ca": 1.64, "Al": 2.61, "B": 2.44, "O": -1.6}, "charges_of_unlike_sites_e": {"O1": -1.65, "O2": -1.6, "O3": -1.58}, "mean_basin_volumes_Å3": {"Ca": 11.4, "Al": 3.2, "B": 1.4, "O": 13.0}}, "structure": {"cell": {"a": 9.276, "c": 7.329}, "sites": [["Ca", "3a", 0, 0, 0], ["Al", "9d", 0.5577, 0, 0], ["B", "3b", 0, 0, 0.5], ["B", "9e", 0.4409, 0, 0.5], ["O", "9e", 0.5902, 0, 0.5], ["O", "9e", 0.8518, 0, 0.5], ["O", "18f", 0.0355, 0.2218, 0.1925]], "relaxed_in": "r²SCAN", "starting_structure": "a calculated one from the Alexandria database"}, "ground_state": {"method": "r²SCAN", "program": "our DFT code", "energy_above_hull_meV_per_atom": 44, "magnetic_order": "ferromagnetic", "kind_of_order_is_decided_in_this_method": false}, "notes_on_the_results": {"notes": ["The remaining notes are on the crystal's structure and ground state.", "The magnetic order is undecided, since a rougher run with opposed spins, which are slight within the atomic spheres, ended near or below parallel spins and wasn't followed up."]}, "run_times": {"this_property": ["Our DFT code, r²SCAN single point with Bader charges (20 atoms, 540 k-points, spin-polarised): 43 s on 16 vCPUs (AMD EPYC)."]}}